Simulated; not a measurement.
{"formula": "SeO2", "space_group": "P4_2/mbc", "property": "relaxed structure and ground state", "method": {"name": "vdW-DF2", "program": "VASP 6.6.1", "in_general": "The crystal is relaxed with density functional theory in VASP, a plane-wave PAW code, using vdW-DF2, a nonlocal van der Waals functional, with spin. DFT starts from a learned potential's guess (PET-MAD or PET-OMat) where that lies near the starting structure, and from the starting structure too where the guess goes far. A few collinear magnetic orders are tried wherever a moment survives, and the relaxation keeps the starting symmetry unless such an order lowers it. All this is at 0 K, for perfectly ordered crystals, without zero-point energy, spin–orbit coupling or a Hubbard U. VASP gives the energies, forces and stresses, and our own optimiser moves the atoms and the cell, with the stress corrected for the finite cutoff."}, "values": {"volume_Å3_per_atom": 16.53, "density_g_per_cm3": 3.72, "formation_energy_eV_per_atom": -0.737, "band_gap_eV": 2.97, "least_direct_gap_eV": 3.19, "magnetic_order": "none"}, "structure": {"cell": {"a": 8.643, "c": 5.311}, "sites": [["Se", "8h", 0.1294, 0.2141, 0], ["O", "8g", 0.3679, 0.8679, 0.25], ["O", "8h", 0.0602, 0.8234, 0]], "relaxed_in": "vdW-DF2", "starting_structure": "a measured one from the Crystallography Open Database", "before_relaxation": {"space_group": "P4_2/mbc", "cell": {"a": 8.362, "c": 5.061}, "sites": [["Se", "8h", 0.1337, 0.2102, 0], ["O", "8g", 0.362, 0.862, 0.25], ["O", "8h", 0.0571, 0.8249, 0]]}}, "measured": ["Measured at 286 K: a = 8.362 Å and c = 5.061 Å (Ståhl et al., Zeitschrift für Kristallographie 202, 99, 1992; COD 9008418). The relaxed volume is 12.1% larger. In the measured cell, the relaxed fractional coordinates put every atom within 0.07 Å of its measured place."], "notes_on_the_results": {"notes": ["Relaxed SeO₂: space group P4_2/mbc, 24 atoms in the primitive cell, 16.53 Å³ per atom, 3.72 g/cm³", "Neighbours: Se has 3 O (1 at 1.67 and 2 at 1.88 Å) [SeO₃ trigonal pyramid]. O1 has 2 Se at 1.88 Å (121° apart). O2 has 1 Se at 1.67 Å.", "The strongest bonds, judged by their lengths, form chains, and the shortest contact between those is Se–O at 2.84 Å.", "Formation energy: −0.737 eV per atom, from trigonal Se (space group P3_121) and O₂ molecules.", "Magnetism: no moments survive from a start with parallel spins.", "Band gap (vdW-DF2): 2.97 eV, indirect, from Z to M. The least direct gap is 3.19 eV, at M."]}, "run_times": {"this_calculation": ["VASP, vdW-DF2 single point (24 atoms, 16 k-points, spin-polarised, light settings): 77 s on 32 vCPUs (Intel Xeon).", "The learned potential PET-OMat, finite-difference Hessian to precondition DFT's relaxation, 2 runs (24 atoms): 11 s each on 4 vCPUs (AMD EPYC).", "VASP, vdW-DF2 relaxation, 2 runs (24 atoms): 3.4 min (54 k-points, 3 steps) and 4.5 min (16 k-points, 5 steps) on 32 vCPUs (AMD EPYC).", "VASP, vdW-DF2 single point with band energies (24 atoms, 24 k-points, bands at 32 k-points): 98 s on 32 vCPUs (Intel Xeon).", "Together these used 5.8 vCPU-hours."]}}